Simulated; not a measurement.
{"material": "amorphous SiO₂/largely crystalline HfO₂ with an oxide layer of V", "family": "dipole layers between amorphous silica and largely crystalline hafnia", "design": {"dopant": "V", "codopant": null, "share": 50}, "added_cations_1e14_per_cm2": {"V": 7.26}, "method": "Learned potentials made this structure. NEP89 quenched the two films, and PET-MAD relaxed them, and then, with every mass set to 25 u, melted the middle of the stack at 5000 K, held it at 3200 K for 4.5 ps, cooled it to 1400 K in 9 ps and then to 100 K, and relaxed it. r²SCAN at 500 eV (PAW, Γ point, dipole correction) then relaxed it for up to 12 steps, towards 0.12 eV/Å. Atoms tagged 0 stayed where the potentials put them, and those tagged 2 moved as one body. The undoped stacks' and crystalline oxides' values were calculated beforehand in the DFT code, with the same PAW files. A threshold shift is the vacuum step of a blank, which is the same stack with a layer of HfO₂, less this stack's.", "check_against_measurements": "This method missed its check: for six elements, differences between mean shifts were 0.32 V off, where 0.25 was allowed and predicting no change gives 0.44. That supports a large change's direction, and not its size. The other quantities are unchecked. No measured shift was compared for V.", "limits": "There is no silicon channel, gate metal or fixed charge, and the layer was put at the interface by hand. The potentials have no explicit long-range electrostatics. PET-MAD's energies favour large dipoles more than r²SCAN's do, so it probably exaggerates differences between layers. The slab's free faces can set its gap. The melt's height is fixed by an assumed volume for each oxide, which the added thickness mostly repeats.", "note": "This is one small glass. Its step scatters from glass to glass by 0.6 to 1.2 V, depending on the layer, so only the mean of many is a prediction. A state's shares are as the DFT code divides it among the atoms, and another division would give other shares.", "zero_of_the_shifts": "The blank only adds HfO₂ to HfO₂, which should shift nothing, yet its vacuum step lies 0.26 ± 0.05 V from that of the stack with no layer, for an unknown cause. So the zero of these shifts is unsure by about that much, and those from the blank were mostly more negative than the measured ones.", "threshold_shift_of_all_cells_V": {"mean": -0.254, "standard_error": 0.067, "cells": 125, "mean_from_the_stack_with_no_layer": 0.003}, "r2SCAN": {"vacuum_step_hafnia_less_silica_eV": -1.154, "slab_gap_eV": 1.375, "highest_filled_state_shares": {"Si": 0.0, "O": 0.96, "Hf": 0.04, "V": 0.0}, "lowest_empty_state_shares": {"Si": 0.01, "O": 0.23, "Hf": 0.0, "V": 0.76}, "threshold_shift_V": -0.54, "largest_force_left_eV_per_angstrom": 0.108, "dopants": {"V": {"effective_coordination_number": 4.11, "oxygen_bond_angstrom": 1.737, "share_of_its_oxygens_on_Si": 0.22, "share_of_its_oxygens_on_Hf": 0.72}}, "Si_O_Si_bridges": 44, "oxygens_on_one_Si": 8, "O_O_bonds": 0}, "structure_from_the_learned_potentials": {"cell_angstrom": [10.5, 10.5, 30.0], "elements": "Si O O O O O Si O O O O O Si Si O Si O O O Si O O O Si O Si Si Si O O Si Si O Si Si Si O O O Si Si O Si O O Si O O O O O Si O Si O O O O Si O Si O Si O O O O O O O O O O O O O O O Hf Hf O O O O O Hf Hf Hf Hf O O O O O O O Hf O Hf Hf O Hf O Hf Hf O O O O O Hf O O O O O O Hf O O O Hf O O Hf Hf O Hf O O Hf O Hf Hf O Hf O O O O O O Hf Hf O O V O O O V O O O O O V O O V V O O O V O V O O O O V", "tags": "1101111100111111100001001000011101100010000010000010101010100010111001111112221212212121112122112122222122211121121221121211111222122122111222111111111111111111111111111111", "positions_angstrom": [[9.954, 1.507, 11.696], [1.747, 6.025, 13.11], [5.498, 1.942, 7.748], [5.21, 8.284, 11.865], [8.387, 1.77, 11.932], [3.609, 7.84, 9.829], [2.509, 6.779, 9.373], [0.528, 7.133, 15.195], [8.62, 5.064, 6.649], [3.021, 6.167, 7.955], [2.98, 1.251, 12.24], [7.098, 3.74, 10.981], [4.812, 8.737, 10.369], [6.958, 2.505, 12.02], [4.251, 5.886, 12.544], [8.277, 6.556, 13.195], [6.196, 6.136, 10.828], [2.45, 4.68, 5.746], [6.457, 4.384, 7.977], [3.416, 8.642, 6.21], [3.221, 0.674, 7.388], [8.209, 5.655, 9.254], [1.993, 8.897, 7.005], [6.089, 3.212, 6.926], [1.586, 8.501, 17.278], [8.752, 9.887, 7.271], [2.376, 6.126, 6.44], [6.188, 8.374, 7.76], [5.011, 3.895, 5.923], [3.765, 2.016, 9.855], [2.796, 5.34, 12.082], [4.181, 1.17, 11.164], [9.232, 0.253, 5.971], [7.554, 5.266, 10.682], [1.867, 6.388, 14.661], [0.744, 7.982, 7.532], [3.233, 3.182, 7.741], [9.786, 8.64, 7.443], [1.088, 7.524, 9.066], [7.53, 5.58, 7.764], [8.826, 3.444, 6.55], [0.48, 1.343, 7.588], [0.002, 1.269, 6.029], [3.533, 9.895, 5.179], [2.39, 5.692, 10.56], [3.462, 3.5, 6.142], [7.404, 2.807, 6.078], [4.726, 8.61, 7.143], [8.807, 0.345, 8.59], [3.287, 2.171, 5.235], [1.285, 8.711, 13.159], [3.953, 1.818, 8.29], [10.116, 10.445, 12.127], [2.821, 0.724, 5.782], [2.757, 3.762, 12.285], [9.991, 2.781, 5.622], [5.665, 1.607, 11.641], [9.069, 2.975, 8.092], [5.556, 6.747, 12.185], [6.768, 6.92, 7.342], [9.789, 1.638, 8.649], [0.836, 6.633, 6.602], [2.1, 2.441, 12.949], [7.237, 9.408, 7.097], [4.264, 10.212, 10.524], [10.324, 1.794, 10.147], [0.52, 2.354, 12.55], [3.229, 7.18, 5.528], [1.272, 0.677, 5.268], [8.592, 5.698, 11.86], [8.715, 5.818, 14.549], [6.073, 8.636, 9.351], [0.488, 5.297, 20.793], [7.98, 6.953, 19.141], [0.204, 2.029, 20.858], [10.079, 5.354, 24.772], [2.022, 5.36, 24.811], [7.59, 3.612, 23.003], [1.509, 3.578, 20.799], [0.874, 0.104, 24.392], [9.522, 5.682, 17.252], [10.116, 3.603, 22.814], [2.023, 8.853, 24.811], [6.899, 5.751, 16.626], [4.823, 5.366, 24.753], [1.381, 0.244, 21.07], [3.454, 8.858, 23.276], [3.183, 6.71, 17.24], [1.208, 4.015, 16.867], [10.493, 7.491, 19.551], [4.825, 1.865, 24.754], [2.192, 8.904, 21.172], [10.116, 7.106, 22.815], [4.864, 7.11, 22.794], [7.099, 9.5, 18.159], [10.138, 10.247, 20.116], [8.707, 5.361, 23.299], [8.265, 8.088, 16.163], [8.706, 1.861, 23.299], [0.874, 7.106, 24.393], [7.592, 7.113, 23.003], [6.115, 0.114, 24.386], [4.823, 8.863, 24.75], [1.617, 7.04, 20.694], [0.875, 3.605, 24.393], [2.336, 0.106, 22.993], [4.864, 3.609, 22.798], [5.446, 2.654, 18.704], [5.556, 5.354, 20.356], [2.952, 5.38, 21.226], [6.116, 3.612, 24.386], [8.06, 4.03, 18.927], [2.648, 2.586, 17.071], [7.263, 5.363, 24.816], [2.171, 10.376, 15.451], [2.338, 3.609, 22.996], [10.079, 8.862, 24.771], [8.962, 8.835, 19.3], [4.541, 5.317, 17.918], [2.025, 1.855, 24.811], [5.428, 3.199, 16.019], [6.116, 7.113, 24.383], [0.421, 3.559, 18.885], [10.398, 3.925, 15.199], [6.988, 6.942, 20.903], [8.325, 10.085, 16.189], [8.389, 5.512, 21.204], [3.455, 1.858, 23.279], [7.266, 1.865, 24.821], [7.588, 0.115, 23.004], [6.51, 3.977, 17.746], [7.263, 8.864, 24.817], [3.454, 5.36, 23.279], [3.72, 1.731, 18.833], [2.335, 7.108, 22.992], [8.706, 8.864, 23.297], [8.164, 8.655, 21.121], [4.606, 10.483, 19.374], [9.373, 10.442, 17.786], [4.863, 0.111, 22.798], [10.083, 1.855, 24.767], [10.114, 0.102, 22.812], [9.428, 5.41, 19.412], [10.395, 1.464, 18.861], [9.02, 8.0, 13.031], [4.113, 0.725, 16.97], [3.126, 1.295, 15.749], [2.493, 5.23, 15.604], [2.183, 2.427, 14.553], [1.618, 5.666, 17.892], [5.942, 2.023, 14.989], [1.724, 0.808, 19.005], [7.924, 3.094, 16.411], [5.578, 8.134, 20.012], [6.677, 0.623, 15.704], [2.846, 1.758, 21.124], [9.378, 2.638, 15.673], [6.668, 6.757, 13.348], [3.131, 3.691, 19.493], [10.278, 9.194, 13.322], [1.39, 8.758, 15.7], [2.873, 7.636, 15.22], [9.044, 1.184, 14.862], [4.527, 8.307, 17.51], [8.386, 6.357, 16.198], [4.466, 1.32, 14.477], [5.436, 9.153, 18.689], [3.198, 6.886, 19.374], [6.724, 2.842, 13.601], [10.211, 9.528, 15.086], [10.478, 2.15, 16.917], [4.046, 5.262, 19.676]]}, "structure_after_r2SCAN": {"cell_angstrom": [10.5, 10.5, 30.0], "elements": "Si O O O O O Si O O O O O Si Si O Si O O O Si O O O Si O Si Si Si O O Si Si O Si Si Si O O O Si Si O Si O O Si O O O O O Si O Si O O O O Si O Si O Si O O O O O O O O O O O O O O O Hf Hf O O O O O Hf Hf Hf Hf O O O O O O O Hf O Hf Hf O Hf O Hf Hf O O O O O Hf O O O O O O Hf O O O Hf O O Hf Hf O Hf O O Hf O Hf Hf O Hf O O O O O O Hf Hf O O V O O O V O O O O O V O O V V O O O V O V O O O O V", "tags": "1101111100111111100001001000011101100010000010000010101010100010111001111112221212212121112122112122222122211121121221121211111222122122111222111111111111111111111111111111", "positions_angstrom": [[10.034, 1.426, 11.69], [1.926, 6.013, 13.187], [5.498, 1.942, 7.748], [5.246, 8.14, 11.86], [8.461, 1.61, 11.987], [3.604, 7.913, 9.797], [2.53, 6.807, 9.375], [0.765, 7.213, 15.233], [8.62, 5.064, 6.649], [3.021, 6.167, 7.955], [3.092, 1.23, 12.267], [7.373, 3.664, 10.924], [4.863, 8.691, 10.396], [7.111, 2.493, 12.006], [4.388, 5.735, 12.556], [8.423, 6.547, 13.192], [6.31, 6.013, 10.843], [2.45, 4.68, 5.746], [6.457, 4.384, 7.977], [3.416, 8.642, 6.21], [3.221, 0.674, 7.388], [8.279, 5.661, 9.221], [1.993, 8.897, 7.005], [6.089, 3.212, 6.926], [1.79, 8.652, 17.28], [8.752, 9.887, 7.271], [2.376, 6.126, 6.44], [6.188, 8.374, 7.76], [5.011, 3.895, 5.923], [3.792, 1.953, 9.86], [2.888, 5.316, 12.092], [4.287, 1.174, 11.184], [9.232, 0.253, 5.971], [7.713, 5.226, 10.67], [2.099, 6.459, 14.71], [0.744, 7.982, 7.532], [3.233, 3.182, 7.741], [9.786, 8.64, 7.443], [1.094, 7.524, 9.066], [7.53, 5.58, 7.764], [8.826, 3.444, 6.55], [0.48, 1.343, 7.588], [0.002, 1.269, 6.029], [3.533, 9.895, 5.179], [2.463, 5.75, 10.594], [3.462, 3.5, 6.142], [7.404, 2.807, 6.078], [4.726, 8.61, 7.143], [8.807, 0.345, 8.59], [3.287, 2.171, 5.235], [1.461, 8.624, 13.02], [3.953, 1.818, 8.29], [10.282, 10.361, 12.035], [2.821, 0.724, 5.782], [2.753, 3.733, 12.205], [9.991, 2.781, 5.622], [5.747, 1.707, 11.64], [9.069, 2.975, 8.092], [5.67, 6.629, 12.192], [6.768, 6.92, 7.342], [9.789, 1.638, 8.649], [0.836, 6.633, 6.602], [2.175, 2.414, 12.93], [7.237, 9.408, 7.097], [4.458, 10.198, 10.623], [10.332, 1.804, 10.146], [0.591, 2.268, 12.568], [3.229, 7.18, 5.528], [1.272, 0.677, 5.268], [8.736, 5.68, 11.857], [8.917, 5.879, 14.569], [6.106, 8.577, 9.359], [0.883, 5.441, 20.88], [8.375, 7.095, 19.193], [0.57, 2.155, 20.932], [10.494, 5.499, 24.821], [2.436, 5.505, 24.86], [8.004, 3.757, 23.052], [1.89, 3.705, 20.87], [1.288, 0.249, 24.44], [9.963, 5.744, 17.288], [10.531, 3.749, 22.863], [2.438, 8.998, 24.86], [7.324, 5.962, 16.75], [5.238, 5.511, 24.802], [1.774, 0.38, 21.123], [3.869, 9.004, 23.325], [3.514, 6.852, 17.277], [1.467, 4.21, 16.966], [10.877, 7.626, 19.619], [5.24, 2.01, 24.803], [2.574, 9.042, 21.222], [10.53, 7.251, 22.864], [5.279, 7.256, 22.843], [7.429, 9.66, 18.12], [10.538, 10.371, 20.147], [9.122, 5.507, 23.348], [8.722, 8.198, 16.27], [9.121, 2.007, 23.347], [1.289, 7.252, 24.442], [8.007, 7.259, 23.052], [6.529, 0.259, 24.435], [5.238, 9.008, 24.799], [2.005, 7.175, 20.754], [1.29, 3.75, 24.442], [2.75, 0.251, 23.042], [5.278, 3.754, 22.847], [5.806, 2.805, 18.685], [5.941, 5.502, 20.339], [3.37, 5.532, 21.26], [6.531, 3.758, 24.435], [8.441, 4.169, 18.954], [2.918, 2.741, 17.039], [7.678, 5.508, 24.865], [2.465, 10.442, 15.44], [2.753, 3.754, 23.045], [10.494, 9.007, 24.819], [9.362, 8.96, 19.336], [4.884, 5.478, 17.923], [2.44, 2.0, 24.86], [5.776, 3.397, 16.025], [6.531, 7.258, 24.432], [0.792, 3.71, 18.991], [10.747, 4.057, 15.209], [7.375, 7.104, 20.951], [8.62, 10.22, 16.261], [8.759, 5.653, 21.25], [3.87, 2.003, 23.328], [7.681, 2.01, 24.87], [8.003, 0.26, 23.053], [6.888, 4.151, 17.778], [7.678, 9.01, 24.866], [3.869, 5.506, 23.327], [4.081, 1.892, 18.787], [2.75, 7.254, 23.04], [9.121, 9.009, 23.346], [8.55, 8.807, 21.152], [4.955, 10.638, 19.354], [9.738, 10.584, 17.802], [5.277, 0.257, 22.846], [10.498, 2.001, 24.816], [10.529, 0.247, 22.861], [9.814, 5.541, 19.488], [10.74, 1.602, 18.941], [9.145, 7.997, 13.027], [4.387, 0.878, 16.958], [3.355, 1.427, 15.74], [2.762, 5.35, 15.684], [2.33, 2.432, 14.528], [1.977, 5.834, 18.001], [6.204, 2.179, 15.015], [2.089, 1.001, 19.053], [8.24, 3.299, 16.403], [5.981, 8.286, 20.006], [6.977, 0.806, 15.725], [3.21, 1.918, 21.188], [9.701, 2.798, 15.708], [6.803, 6.683, 13.34], [3.495, 3.844, 19.512], [10.478, 9.138, 13.258], [1.644, 8.868, 15.694], [3.098, 7.74, 15.211], [9.391, 1.295, 14.979], [4.843, 8.461, 17.517], [8.821, 6.471, 16.24], [4.694, 1.509, 14.508], [5.779, 9.299, 18.683], [3.579, 7.049, 19.41], [6.932, 2.94, 13.566], [10.494, 9.597, 14.989], [10.721, 2.386, 17.033], [4.411, 5.412, 19.695]]}, "run_times": ["melt and quench of 2 cells with the learned potential PET-MAD, 64 runs (172 atoms): 2,081 to 5,936 s each on 4 vCPUs (AMD EPYC, Intel Xeon).", "r²SCAN relaxation, 128 runs (172 atoms): 104 to 733 s each on 16 vCPUs (AMD EPYC, Intel Xeon).", "HSE06 single point, 4 runs (172 atoms): 557 to 805 s each on 16 vCPUs (AMD EPYC)."]}